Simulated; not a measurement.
{"series": "A molecule breaks one of a surface atom's bonds (the etchant: HF; the proton's relay: H₂O; the surface: β-Si₃N₄(0001) with 6.0 Si–H and 6.0 NH per nm²; the site: 1; the atom's end groups: H; the atom's bonds to the solid: 3; the kind of bond: one to the solid)", "what_changes": "the bond", "about": "These values are gathered from the members' own records, and the series may have further members that aren't given here. A pair of members is compared in the methods that have both. The methods disagree on it if two put it in opposite orders, each by more than any stated margin, and it's otherwise too close to tell if one is within that margin. Signs are counted likewise. A percentage is null where the mean size is within the margin. Agreement between methods doesn't show that they're right.", "quantities": [{"quantity": "the barrier from the lowest earlier minimum on the surface to the saddle, in eV", "methods_and_checks": ["Plane-wave PAW DFT on slabs in VASP 6.6.1, with no zero-point terms. A learned potential proposed the structures, r²SCAN+rVV10 converged them, and any other method is a single point on those. Where 17 saddles from the same search were set against experiments, mostly for small molecules on silicon and metals, r²SCAN+rVV10's energy from the gas was off by 0.38 eV on average (70% of their mean size), and too low in 16. Against seven measured activation energies of eliminations from silanes, halodisilanes and germanes in the gas, r²SCAN+rVV10 with zero-point terms was off by 0.18 eV on average (8%), and missed our mark on the changes between like reactions (0.28 eV off, or about 100% of their mean size). On those molecules ωB97M-V (7%) and CCSD(T) (5%) met our marks. The highest step of one atom's removal didn't predict the measured activation energies of eight whole etches of Si and SiO₂, and missed our mark. Three of those, all by halogens or their atoms, had a stage for which no path to a stable product was found, and the other five were off by 0.8 eV on average (about 80%). These checks, and any counts of repeated searches, are from calculations in our DFT code, another code. The quickest 26 of 28 steps that were searched afresh in both codes had the same sort of outcome, though in one a search found only a part of the path. Their r²SCAN+rVV10 barriers and other energies differed by a mean 0.018 eV (under 2%), and by at most 0.05 eV but for two reaction energies (0.13 and 0.28 eV), whose searches probably found different products. The other 2 weren't compared. RPBE has no dispersion term, so can put a state that dispersion binds, as it does a large adsorbed molecule, far too high. The methods' agreement is therefore also counted without it. A value “on a cluster” is a hybrid's on the slab, corrected to the named method on a cluster that is cut from it, and so isn't independent of that hybrid's."], "members": [{"member": "to *N (a back bond)", "note": "Its own record lists a doubt.", "r²SCAN+rVV10": 0.95, "CCSD(T) on a cluster": 1.02, "HSE06-D3(BJ)": 1.03, "rev-vdW-DF2": 0.89, "RPBE": 0.93, "ωB97M-V on a cluster": 0.93}, {"member": "to *NH (a back bond)", "note": "Its own record lists a doubt. The bond may stay as a dative one, so this is an addition across it.", "r²SCAN+rVV10": 1.1, "CCSD(T) on a cluster": 1.37, "HSE06-D3(BJ)": 1.23, "rev-vdW-DF2": 1.04, "RPBE": 1.38, "ωB97M-V on a cluster": 1.27}], "agreement": {"margin": 0.03, "all methods but CCSD(T) on a cluster and RPBE and ωB97M-V on a cluster": {"on_each_member's_sign": {"agree": 2, "disagree": 0}, "on_each_pair's_order": {"agree": 1, "disagree": 0}}, "all methods": {"on_each_member's_sign": {"agree": 2, "disagree": 0}, "on_each_pair's_order": {"agree": 1, "disagree": 0}}, "HSE06-D3(BJ) against r²SCAN+rVV10": {"on_each_member's_sign": {"agree": 2, "disagree": 0}, "on_each_pair's_order": {"agree": 1, "disagree": 0}, "mean_difference": 0.105, "mean_absolute_difference_as_percent_of_the_mean_size": 10.2, "mean_absolute_difference_in_changes_between_members_as_percent_of_their_mean_size": 33.3}, "rev-vdW-DF2 against r²SCAN+rVV10": {"on_each_member's_sign": {"agree": 2, "disagree": 0}, "on_each_pair's_order": {"agree": 1, "disagree": 0}, "mean_difference": -0.06, "mean_absolute_difference_as_percent_of_the_mean_size": 5.9, "mean_absolute_difference_in_changes_between_members_as_percent_of_their_mean_size": 0.0}, "CCSD(T) on a cluster against r²SCAN+rVV10": {"on_each_member's_sign": {"agree": 2, "disagree": 0}, "on_each_pair's_order": {"agree": 1, "disagree": 0}, "mean_difference": 0.17, "mean_absolute_difference_as_percent_of_the_mean_size": 16.6, "mean_absolute_difference_in_changes_between_members_as_percent_of_their_mean_size": 133.3}, "RPBE against r²SCAN+rVV10": {"on_each_member's_sign": {"agree": 2, "disagree": 0}, "on_each_pair's_order": {"agree": 1, "disagree": 0}, "mean_difference": 0.13, "mean_absolute_difference_as_percent_of_the_mean_size": 14.6, "mean_absolute_difference_in_changes_between_members_as_percent_of_their_mean_size": 200.0}, "ωB97M-V on a cluster against r²SCAN+rVV10": {"on_each_member's_sign": {"agree": 2, "disagree": 0}, "on_each_pair's_order": {"agree": 1, "disagree": 0}, "mean_difference": 0.075, "mean_absolute_difference_as_percent_of_the_mean_size": 9.3, "mean_absolute_difference_in_changes_between_members_as_percent_of_their_mean_size": 126.7}}}, {"quantity": "the largest rise on the whole way from the reactants to the products, any desorption included, in eV", "methods_and_checks": ["Plane-wave PAW DFT on slabs in VASP 6.6.1, with no zero-point terms. A learned potential proposed the structures, r²SCAN+rVV10 converged them, and any other method is a single point on those. Where 17 saddles from the same search were set against experiments, mostly for small molecules on silicon and metals, r²SCAN+rVV10's energy from the gas was off by 0.38 eV on average (70% of their mean size), and too low in 16. Against seven measured activation energies of eliminations from silanes, halodisilanes and germanes in the gas, r²SCAN+rVV10 with zero-point terms was off by 0.18 eV on average (8%), and missed our mark on the changes between like reactions (0.28 eV off, or about 100% of their mean size). On those molecules ωB97M-V (7%) and CCSD(T) (5%) met our marks. The highest step of one atom's removal didn't predict the measured activation energies of eight whole etches of Si and SiO₂, and missed our mark. Three of those, all by halogens or their atoms, had a stage for which no path to a stable product was found, and the other five were off by 0.8 eV on average (about 80%). These checks, and any counts of repeated searches, are from calculations in our DFT code, another code. The quickest 26 of 28 steps that were searched afresh in both codes had the same sort of outcome, though in one a search found only a part of the path. Their r²SCAN+rVV10 barriers and other energies differed by a mean 0.018 eV (under 2%), and by at most 0.05 eV but for two reaction energies (0.13 and 0.28 eV), whose searches probably found different products. The other 2 weren't compared. RPBE has no dispersion term, so can put a state that dispersion binds, as it does a large adsorbed molecule, far too high. The methods' agreement is therefore also counted without it. A value “on a cluster” is a hybrid's on the slab, corrected to the named method on a cluster that is cut from it, and so isn't independent of that hybrid's."], "members": [{"member": "to *N (a back bond)", "note": "Its own record lists a doubt. In r²SCAN+rVV10 its surface after the step lies 0.43 eV above the lowest product found, so a better way to the gas may need up to that much less.", "r²SCAN+rVV10": 0.96, "CCSD(T) on a cluster": 1.02, "HSE06-D3(BJ)": 1.03, "rev-vdW-DF2": 1.01, "RPBE": 0.93, "ωB97M-V on a cluster": 0.93}, {"member": "to *NH (a back bond)", "note": "Its own record lists a doubt. The bond may stay as a dative one, so this is an addition across it.", "r²SCAN+rVV10": 1.1, "CCSD(T) on a cluster": 1.37, "HSE06-D3(BJ)": 1.23, "rev-vdW-DF2": 1.04, "RPBE": 1.38, "ωB97M-V on a cluster": 1.27}], "agreement": {"margin": 0.03, "all methods but CCSD(T) on a cluster and RPBE and ωB97M-V on a cluster": {"on_each_member's_sign": {"agree": 2, "disagree": 0}, "on_each_pair's_order": {"agree": 0, "disagree": 0, "too_close_to_tell": 1}}, "all methods": {"on_each_member's_sign": {"agree": 2, "disagree": 0}, "on_each_pair's_order": {"agree": 0, "disagree": 0, "too_close_to_tell": 1}}, "HSE06-D3(BJ) against r²SCAN+rVV10": {"on_each_member's_sign": {"agree": 2, "disagree": 0}, "on_each_pair's_order": {"agree": 1, "disagree": 0}, "mean_difference": 0.1, "mean_absolute_difference_as_percent_of_the_mean_size": 9.7, "mean_absolute_difference_in_changes_between_members_as_percent_of_their_mean_size": 42.9}, "rev-vdW-DF2 against r²SCAN+rVV10": {"on_each_member's_sign": {"agree": 2, "disagree": 0}, "on_each_pair's_order": {"agree": 0, "disagree": 0, "too_close_to_tell": 1}, "mean_difference": -0.005, "mean_absolute_difference_as_percent_of_the_mean_size": 5.3, "mean_absolute_difference_in_changes_between_members_as_percent_of_their_mean_size": 78.6}, "CCSD(T) on a cluster against r²SCAN+rVV10": {"on_each_member's_sign": {"agree": 2, "disagree": 0}, "on_each_pair's_order": {"agree": 1, "disagree": 0}, "mean_difference": 0.165, "mean_absolute_difference_as_percent_of_the_mean_size": 16.0, "mean_absolute_difference_in_changes_between_members_as_percent_of_their_mean_size": 150.0}, "RPBE against r²SCAN+rVV10": {"on_each_member's_sign": {"agree": 2, "disagree": 0}, "on_each_pair's_order": {"agree": 1, "disagree": 0}, "mean_difference": 0.125, "mean_absolute_difference_as_percent_of_the_mean_size": 15.0, "mean_absolute_difference_in_changes_between_members_as_percent_of_their_mean_size": 221.4}, "ωB97M-V on a cluster against r²SCAN+rVV10": {"on_each_member's_sign": {"agree": 2, "disagree": 0}, "on_each_pair's_order": {"agree": 1, "disagree": 0}, "mean_difference": 0.07, "mean_absolute_difference_as_percent_of_the_mean_size": 9.7, "mean_absolute_difference_in_changes_between_members_as_percent_of_their_mean_size": 142.9}}}, {"quantity": "the saddle's energy from the gas, in eV", "methods_and_checks": ["Plane-wave PAW DFT on slabs in VASP 6.6.1, with no zero-point terms. A learned potential proposed the structures, r²SCAN+rVV10 converged them, and any other method is a single point on those. Where 17 saddles from the same search were set against experiments, mostly for small molecules on silicon and metals, r²SCAN+rVV10's energy from the gas was off by 0.38 eV on average (70% of their mean size), and too low in 16. Against seven measured activation energies of eliminations from silanes, halodisilanes and germanes in the gas, r²SCAN+rVV10 with zero-point terms was off by 0.18 eV on average (8%), and missed our mark on the changes between like reactions (0.28 eV off, or about 100% of their mean size). On those molecules ωB97M-V (7%) and CCSD(T) (5%) met our marks. The highest step of one atom's removal didn't predict the measured activation energies of eight whole etches of Si and SiO₂, and missed our mark. Three of those, all by halogens or their atoms, had a stage for which no path to a stable product was found, and the other five were off by 0.8 eV on average (about 80%). These checks, and any counts of repeated searches, are from calculations in our DFT code, another code. The quickest 26 of 28 steps that were searched afresh in both codes had the same sort of outcome, though in one a search found only a part of the path. Their r²SCAN+rVV10 barriers and other energies differed by a mean 0.018 eV (under 2%), and by at most 0.05 eV but for two reaction energies (0.13 and 0.28 eV), whose searches probably found different products. The other 2 weren't compared. RPBE has no dispersion term, so can put a state that dispersion binds, as it does a large adsorbed molecule, far too high. The methods' agreement is therefore also counted without it. A value “on a cluster” is a hybrid's on the slab, corrected to the named method on a cluster that is cut from it, and so isn't independent of that hybrid's."], "members": [{"member": "to *N (a back bond)", "note": "Its own record lists a doubt.", "r²SCAN+rVV10": -0.1, "CCSD(T) on a cluster": 0.17, "HSE06-D3(BJ)": 0.08, "rev-vdW-DF2": -0.03, "RPBE": 0.61, "ωB97M-V on a cluster": 0.03}, {"member": "to *NH (a back bond)", "note": "Its own record lists a doubt. The bond may stay as a dative one, so this is an addition across it.", "r²SCAN+rVV10": 0.05, "CCSD(T) on a cluster": 0.51, "HSE06-D3(BJ)": 0.27, "rev-vdW-DF2": 0.11, "RPBE": 1.06, "ωB97M-V on a cluster": 0.35}], "agreement": {"margin": 0.03, "all methods but CCSD(T) on a cluster and RPBE and ωB97M-V on a cluster": {"on_each_member's_sign": {"agree": 1, "disagree": 1}, "on_each_pair's_order": {"agree": 1, "disagree": 0}}, "all methods": {"on_each_member's_sign": {"agree": 1, "disagree": 1}, "on_each_pair's_order": {"agree": 1, "disagree": 0}}, "HSE06-D3(BJ) against r²SCAN+rVV10": {"on_each_member's_sign": {"agree": 1, "disagree": 1}, "on_each_pair's_order": {"agree": 1, "disagree": 0}, "mean_difference": 0.2, "mean_absolute_difference_as_percent_of_the_mean_size": 266.7, "mean_absolute_difference_in_changes_between_members_as_percent_of_their_mean_size": 26.7}, "rev-vdW-DF2 against r²SCAN+rVV10": {"on_each_member's_sign": {"agree": 1, "disagree": 0, "too_close_to_tell": 1}, "on_each_pair's_order": {"agree": 1, "disagree": 0}, "mean_difference": 0.065, "mean_absolute_difference_as_percent_of_the_mean_size": 86.7, "mean_absolute_difference_in_changes_between_members_as_percent_of_their_mean_size": 6.7}, "CCSD(T) on a cluster against r²SCAN+rVV10": {"on_each_member's_sign": {"agree": 1, "disagree": 1}, "on_each_pair's_order": {"agree": 1, "disagree": 0}, "mean_difference": 0.365, "mean_absolute_difference_as_percent_of_the_mean_size": 486.7, "mean_absolute_difference_in_changes_between_members_as_percent_of_their_mean_size": 126.7}, "RPBE against r²SCAN+rVV10": {"on_each_member's_sign": {"agree": 1, "disagree": 1}, "on_each_pair's_order": {"agree": 1, "disagree": 0}, "mean_difference": 0.86, "mean_absolute_difference_as_percent_of_the_mean_size": 1146.7, "mean_absolute_difference_in_changes_between_members_as_percent_of_their_mean_size": 200.0}, "ωB97M-V on a cluster against r²SCAN+rVV10": {"on_each_member's_sign": {"agree": 1, "disagree": 0, "too_close_to_tell": 1}, "on_each_pair's_order": {"agree": 1, "disagree": 0}, "mean_difference": 0.215, "mean_absolute_difference_as_percent_of_the_mean_size": 286.7, "mean_absolute_difference_in_changes_between_members_as_percent_of_their_mean_size": 113.3}}}, {"quantity": "the adsorption energy, in eV", "methods_and_checks": ["Plane-wave PAW DFT on slabs in VASP 6.6.1, with no zero-point terms. A learned potential proposed the structures, r²SCAN+rVV10 converged them, and any other method is a single point on those. Where 17 saddles from the same search were set against experiments, mostly for small molecules on silicon and metals, r²SCAN+rVV10's energy from the gas was off by 0.38 eV on average (70% of their mean size), and too low in 16. Against seven measured activation energies of eliminations from silanes, halodisilanes and germanes in the gas, r²SCAN+rVV10 with zero-point terms was off by 0.18 eV on average (8%), and missed our mark on the changes between like reactions (0.28 eV off, or about 100% of their mean size). On those molecules ωB97M-V (7%) and CCSD(T) (5%) met our marks. The highest step of one atom's removal didn't predict the measured activation energies of eight whole etches of Si and SiO₂, and missed our mark. Three of those, all by halogens or their atoms, had a stage for which no path to a stable product was found, and the other five were off by 0.8 eV on average (about 80%). These checks, and any counts of repeated searches, are from calculations in our DFT code, another code. The quickest 26 of 28 steps that were searched afresh in both codes had the same sort of outcome, though in one a search found only a part of the path. Their r²SCAN+rVV10 barriers and other energies differed by a mean 0.018 eV (under 2%), and by at most 0.05 eV but for two reaction energies (0.13 and 0.28 eV), whose searches probably found different products. The other 2 weren't compared. RPBE has no dispersion term, so can put a state that dispersion binds, as it does a large adsorbed molecule, far too high. The methods' agreement is therefore also counted without it. A value “on a cluster” is a hybrid's on the slab, corrected to the named method on a cluster that is cut from it, and so isn't independent of that hybrid's."], "members": [{"member": "to *N (a back bond)", "note": "Its own record lists a doubt.", "r²SCAN+rVV10": -1.05, "CCSD(T) on a cluster": -0.85, "HSE06-D3(BJ)": -0.95, "rev-vdW-DF2": -0.93, "RPBE": -0.32, "ωB97M-V on a cluster": -0.9}, {"member": "to *NH (a back bond)", "note": "Its own record lists a doubt. The bond may stay as a dative one, so this is an addition across it.", "r²SCAN+rVV10": -1.05, "CCSD(T) on a cluster": -0.86, "HSE06-D3(BJ)": -0.96, "rev-vdW-DF2": -0.93, "RPBE": -0.32, "ωB97M-V on a cluster": -0.92}], "agreement": {"margin": 0.03, "all methods but CCSD(T) on a cluster and RPBE and ωB97M-V on a cluster": {"on_each_member's_sign": {"agree": 2, "disagree": 0}, "on_each_pair's_order": {"agree": 0, "disagree": 0, "too_close_to_tell": 1}}, "all methods": {"on_each_member's_sign": {"agree": 2, "disagree": 0}, "on_each_pair's_order": {"agree": 0, "disagree": 0, "too_close_to_tell": 1}}, "HSE06-D3(BJ) against r²SCAN+rVV10": {"on_each_member's_sign": {"agree": 2, "disagree": 0}, "on_each_pair's_order": {"agree": 0, "disagree": 0, "too_close_to_tell": 1}, "mean_difference": 0.095, "mean_absolute_difference_as_percent_of_the_mean_size": 9.0, "mean_absolute_difference_in_changes_between_members_as_percent_of_their_mean_size": null}, "rev-vdW-DF2 against r²SCAN+rVV10": {"on_each_member's_sign": {"agree": 2, "disagree": 0}, "on_each_pair's_order": {"agree": 0, "disagree": 0, "too_close_to_tell": 1}, "mean_difference": 0.12, "mean_absolute_difference_as_percent_of_the_mean_size": 11.4, "mean_absolute_difference_in_changes_between_members_as_percent_of_their_mean_size": null}, "CCSD(T) on a cluster against r²SCAN+rVV10": {"on_each_member's_sign": {"agree": 2, "disagree": 0}, "on_each_pair's_order": {"agree": 0, "disagree": 0, "too_close_to_tell": 1}, "mean_difference": 0.195, "mean_absolute_difference_as_percent_of_the_mean_size": 18.6, "mean_absolute_difference_in_changes_between_members_as_percent_of_their_mean_size": null}, "RPBE against r²SCAN+rVV10": {"on_each_member's_sign": {"agree": 2, "disagree": 0}, "on_each_pair's_order": {"agree": 0, "disagree": 0, "too_close_to_tell": 1}, "mean_difference": 0.73, "mean_absolute_difference_as_percent_of_the_mean_size": 69.5, "mean_absolute_difference_in_changes_between_members_as_percent_of_their_mean_size": null}, "ωB97M-V on a cluster against r²SCAN+rVV10": {"on_each_member's_sign": {"agree": 2, "disagree": 0}, "on_each_pair's_order": {"agree": 0, "disagree": 0, "too_close_to_tell": 1}, "mean_difference": 0.14, "mean_absolute_difference_as_percent_of_the_mean_size": 13.3, "mean_absolute_difference_in_changes_between_members_as_percent_of_their_mean_size": null}}}, {"quantity": "the reaction energy, in eV", "methods_and_checks": ["Plane-wave PAW DFT on slabs in VASP 6.6.1, with no zero-point terms. A learned potential proposed the structures, r²SCAN+rVV10 converged them, and any other method is a single point on those. Where 17 saddles from the same search were set against experiments, mostly for small molecules on silicon and metals, r²SCAN+rVV10's energy from the gas was off by 0.38 eV on average (70% of their mean size), and too low in 16. Against seven measured activation energies of eliminations from silanes, halodisilanes and germanes in the gas, r²SCAN+rVV10 with zero-point terms was off by 0.18 eV on average (8%), and missed our mark on the changes between like reactions (0.28 eV off, or about 100% of their mean size). On those molecules ωB97M-V (7%) and CCSD(T) (5%) met our marks. The highest step of one atom's removal didn't predict the measured activation energies of eight whole etches of Si and SiO₂, and missed our mark. Three of those, all by halogens or their atoms, had a stage for which no path to a stable product was found, and the other five were off by 0.8 eV on average (about 80%). These checks, and any counts of repeated searches, are from calculations in our DFT code, another code. The quickest 26 of 28 steps that were searched afresh in both codes had the same sort of outcome, though in one a search found only a part of the path. Their r²SCAN+rVV10 barriers and other energies differed by a mean 0.018 eV (under 2%), and by at most 0.05 eV but for two reaction energies (0.13 and 0.28 eV), whose searches probably found different products. The other 2 weren't compared. RPBE has no dispersion term, so can put a state that dispersion binds, as it does a large adsorbed molecule, far too high. The methods' agreement is therefore also counted without it. A value “on a cluster” is a hybrid's on the slab, corrected to the named method on a cluster that is cut from it, and so isn't independent of that hybrid's."], "members": [{"member": "to *N (a back bond)", "note": "Its own record lists a doubt. It's to the lowest product found, which is at another bond or site than the path. The path's own is -0.09 eV in r²SCAN+rVV10.", "r²SCAN+rVV10": -0.52, "HSE06-D3(BJ)": -0.34, "rev-vdW-DF2": -0.39, "RPBE": -0.15}, {"member": "to *NH (a back bond)", "note": "Its own record lists a doubt. The bond may stay as a dative one, so this is an addition across it.", "r²SCAN+rVV10": -0.01, "CCSD(T) on a cluster": 0.11, "HSE06-D3(BJ)": 0.08, "rev-vdW-DF2": 0.04, "RPBE": 0.42, "ωB97M-V on a cluster": 0.05}], "agreement": {"margin": 0.03, "all methods but RPBE and CCSD(T) on a cluster and ωB97M-V on a cluster": {"on_each_member's_sign": {"agree": 1, "disagree": 0, "too_close_to_tell": 1}, "on_each_pair's_order": {"agree": 1, "disagree": 0}}, "all methods": {"on_each_member's_sign": {"agree": 1, "disagree": 0, "too_close_to_tell": 1}, "on_each_pair's_order": {"agree": 1, "disagree": 0}}, "HSE06-D3(BJ) against r²SCAN+rVV10": {"on_each_member's_sign": {"agree": 1, "disagree": 0, "too_close_to_tell": 1}, "on_each_pair's_order": {"agree": 1, "disagree": 0}, "mean_difference": 0.135, "mean_absolute_difference_as_percent_of_the_mean_size": 50.9, "mean_absolute_difference_in_changes_between_members_as_percent_of_their_mean_size": 17.6}, "rev-vdW-DF2 against r²SCAN+rVV10": {"on_each_member's_sign": {"agree": 1, "disagree": 0, "too_close_to_tell": 1}, "on_each_pair's_order": {"agree": 1, "disagree": 0}, "mean_difference": 0.09, "mean_absolute_difference_as_percent_of_the_mean_size": 34.0, "mean_absolute_difference_in_changes_between_members_as_percent_of_their_mean_size": 15.7}, "RPBE against r²SCAN+rVV10": {"on_each_member's_sign": {"agree": 1, "disagree": 0, "too_close_to_tell": 1}, "on_each_pair's_order": {"agree": 1, "disagree": 0}, "mean_difference": 0.4, "mean_absolute_difference_as_percent_of_the_mean_size": 150.9, "mean_absolute_difference_in_changes_between_members_as_percent_of_their_mean_size": 11.8}}}]}